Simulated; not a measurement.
{"formula": "Co2HfGe", "space_group": "Fm-3m", "property": "relaxed structure and formation energy", "method": {"name": "r²SCAN", "program": "dft", "known_error": "On magnetic metals in our tests, it missed measured formation enthalpies by 0.08 eV per atom and volumes by 2% on average. Its competing phases and elements may have used any of our builds. Put on one zero, their energies agreed within 0.13 meV per atom in nine of ten, but about one magnetic run in fifty ended in another state."}, "notes": ["A learned potential took the relaxation's first steps, and DFT finished it. No distortion of lower symmetry was looked for, except any that an order of spins or orbitals brings, so the crystal may be unstable against one.", "The values with spin–orbit coupling rest on a further run, with no atom moved and the spins started along c. All the others leave it out.", "The hull is built from a list of measured and predicted phases of these elements, in the same method. Most of those were relaxed by a learned potential and then loosely by DFT, which in a few left the potential's cell as it was.", "In our tests the cohesive energies of 22 transition metals missed by 0.4 eV per atom on average, and a compound carries its elements' errors in proportion.", "The states at the Fermi level are averaged over about 0.1 eV.", "The formation energy is relative to ferromagnetic fcc Co (lower in r²SCAN than its usual form), hcp Hf and diamond Ge.", "Our list of phases has no other structure of this formula, so none was compared.", "r²SCAN puts the magnetic metals Cr, Fe and Co too low in energy beside many of their compounds, so one that has been made can seem unstable, most of all where that element is among its competing phases. In our tests, the formation energies of CoSb, Co₂P, Zr₂Co, HfCo₂, FeGe, FeSi and Cr₃Si lay about 0.1 to 0.2 eV per atom above measured ones, but those of Pt's alloys with Cr or Fe (CrPt₃, FePt, FePt₃ and Fe₃Pt) lay about as far below.", "r²SCAN can give a metal moments that are too large, or that the real one lacks, and can choose the wrong order."], "values": {"formation_energy_eV_per_atom": -0.433, "energy_above_hull_meV_per_atom": 40, "cohesive_energy_eV_per_atom": 5.36, "band_gap_eV": 0.0, "states_at_fermi_level_per_eV_per_atom": 0.17, "unenhanced_sommerfeld_coefficient_mJ_per_K2_per_mol_of_atoms": 0.4, "density_g_per_cm3": 11.36, "volume_Å3_per_atom": 13.48, "magnetic_order": "ferromagnetic", "kind_of_order_is_decided_in_this_method": true, "net_moment_μB_per_formula_unit": 2.0, "formation_energy_with_spin_orbit_eV_per_atom": -0.435, "band_gap_with_spin_orbit_eV": 0.0, "states_at_fermi_level_with_spin_orbit_per_eV_per_atom": 0.17, "dimensions_of_bonding": 3, "is_polar": false, "nearest_neighbours_Å": {"Co–Ge": 2.6, "Co–Hf": 2.6}, "neighbours": {"Co": "4 Ge at 2.60 Å, 4 Hf at 2.60 Å and 6 Co at 3.00 Å", "Hf": "8 Co at 2.60 Å and 6 Ge at 3.00 Å", "Ge": "8 Co at 2.60 Å and 6 Hf at 3.00 Å"}, "lowest_mixture_of_other_formulas": [{"formula": "HfCoGe", "space_group": "Pnma", "share_of_atoms": 0.75, "formation_energy_eV_per_atom": -0.63, "structure_is_from": "the Materials Project"}, {"formula": "Co", "share_of_atoms": 0.25}], "energy_above_that_mixture_meV_per_atom": 40}, "structure": {"cell": {"a": 5.997}, "sites": [["Co", "8c", 0.25, 0.25, 0.25], ["Hf", "4a", 0, 0, 0], ["Ge", "4b", 0.5, 0.5, 0.5]], "relaxed_in": "r²SCAN", "before_relaxation": {"source": "a calculated one from the Alexandria database", "space_group": "Fm-3m", "cell": {"a": 6.033}, "sites": [["Co", "8c", 0.25, 0.25, 0.25], ["Hf", "4a", 0, 0, 0], ["Ge", "4b", 0.5, 0.5, 0.5]]}}, "notes_on_the_results": {"notes": ["The relaxed crystal is itself among the listed phases, one built by analogy with a form of Co₂TiGe.", "Its electrons could fill whole bands, but these overlap the next by at least 1.00 eV."]}, "run_times": {"relaxation_and_ground_state": ["The learned potential PET-OMat, first guess at the structure, which DFT may not use (4 atoms): 12 s on 4 vCPUs (AMD EPYC).", "r²SCAN single point, 10 runs: from 5 s (4 atoms, 6×6×6 k-mesh, spin-polarised) to 37 s (8 atoms, 864 k-points, spin-polarised) on 4 vCPUs (AMD EPYC), summing to 2.6 min.", "r²SCAN single point (16 atoms, 256 k-points, spin-polarised, light settings): 11 s on 16 vCPUs (AMD EPYC).", "r²SCAN relaxation (4 atoms, 9×9×9 k-mesh, spin-polarised, 4 steps): 9 s on 4 vCPUs (AMD EPYC).", "r²SCAN relaxation, 3 runs (spin-polarised): from 8 s (4 atoms, 16×16×16 k-mesh, 4 steps) to 19 s (8 atoms, 810 k-points, 5 steps) on 16 vCPUs (AMD EPYC), summing to 38 s.", "r²SCAN single point (4 atoms, 9×9×9 k-mesh, spin-polarised, light settings): 17 s on 4 vCPUs (AMD EPYC).", "r²SCAN single point with band energies, 3 runs (4 atoms, 16×16×16 k-mesh, spin-polarised): from 10 s (bands at 8 k-points) to 16 s (bands at 6 k-points) on 4 vCPUs (AMD EPYC), summing to 38 s.", "r²SCAN single point with density of states (4 atoms, 14×14×14 k-mesh, spin-polarised): 15 s on 4 vCPUs (AMD EPYC).", "r²SCAN+SOC single point with density of states (4 atoms, 14×14×14 k-mesh): 21 s on 16 vCPUs (Intel Xeon).", "Together these used 35 vCPU-minutes."]}}